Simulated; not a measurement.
{"formula": "Ta3Te4Se2", "space_group": "C2/m", "property": "Bader charges", "method": {"name": "r²SCAN+rVV10, with Bader's analysis of the density", "program": "our DFT code", "known_error": "In our tests on over 100 crystals, our DFT code's and VASP's mean charges of an element differed by 0.01 e in the median, and by about 0.3 e at most, in perchlorates, where our DFT code's match a calculation with all the electrons."}, "notes": ["Sites are numbered by element in the order of the structure's list, and are given only where an element's atoms differ by 0.05 e or more.", "A Bader charge is not an oxidation state: in a salt it's usually smaller, and in an alloy it also counts how the atoms share the space.", "Our own script averages the atoms' charges, and gives any maximum of the density on a bond between two like atoms of a non-metal or metalloid to those atoms.", "Electrons between the atoms, as in an electride, count as an atom's unless the density has a maximum there.", "The values leave out spin–orbit coupling."], "caution": "The crystal's structure or ground state is in some doubt; see the notes after the results.", "structure": {"cell": {"a": 14.738, "b": 3.61, "c": 9.198, "beta": 111.06}, "sites": [["Ta", "2a", 0, 0, 0], ["Ta", "4i", 0.3606, 0, 0.7136], ["Te", "4i", 0.3003, 0, 0.3754], ["Te", "4i", 0.3543, 0, 1.0004], ["Se", "4i", 0.0229, 0, 0.3038]], "relaxed_in": "r²SCAN+rVV10", "starting_structure": "a calculated one, made by putting other elements into a structure from the Materials Project or the Crystallography Open Database and relaxing it with the learned potential PET-OMat"}, "values": {"mean_charges_e": {"Ta": 1.34, "Te": -0.58, "Se": -0.86}, "charges_of_unlike_sites_e": {"Ta1": 1.19, "Ta2": 1.42}, "mean_basin_volumes_Å3": {"Ta": 15.0, "Te": 31.9, "Se": 27.7}}, "ground_state": {"method": "r²SCAN+rVV10", "program": "our DFT code", "energy_above_hull_meV_per_atom": 9, "magnetic_order": "none"}, "notes_on_the_results": {"notes": ["The remaining notes are on the crystal's structure and ground state.", "Another structure of this formula, one from our own calculations in space group Cm, lies 9 meV per atom below the crystal."]}, "run_times": {"this_property": ["Our DFT code, r²SCAN+rVV10 single point with Bader charges (9 atoms, 432 k-points): 19 s on 16 vCPUs (AMD EPYC)."]}}